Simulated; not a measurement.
{"formula": "MgNi3P2", "space_group": "C2/m", "property": "orbital make-up of the electronic states", "method": {"name": "r²SCAN, with Löwdin's projections of the states", "program": "our DFT code", "known_error": "In our tests on 61 crystals, our DFT code and VASP agreed within 0.05 eV on a centre and 1 point on a share nine times in ten, but another choice of orbitals often changes a share by 10 to 60% of itself, and typically moves a centre by 0.1 eV, or by 0.3 for an early metal's d and 0.7 for a metal's p."}, "notes": ["Our DFT code projects the states on free atoms' orbitals, made orthogonal by Löwdin's method, and our own script averages over energy, so counts and shares are approximate.", "A shell's centre is the mean energy of the middle 80% of its filled states, over all its element's atoms, and its marks are the means around their 10% and 90% points. Its count includes its share of the bonds, so a formally empty shell has one too.", "Energies are from the Fermi level, and states are counted down to −12 eV, or −17 for P 3p. A shell may have gaps between its marks, so its centre is a mean and needn't be a level. Weight in a distant band can pull a mark far out, and the centre too.", "Densities of states are of both spins, and are converged to about 5%, except beside narrow peaks and in dips. Those at the Fermi level are averaged over about 0.1 eV, so beside a steep edge they take in its tail.", "The rest of the states lies in shells that aren't named, such as most elements' outer s, or in no orbital, as between the atoms. Most metals' empty p shells aren't projected on, so their neighbours' counts and shares take in part of that weight."], "structure": {"cell": {"a": 14.781, "b": 3.536, "c": 8.975, "beta": 107.04}, "sites": [["Mg", "2a", 0, 0, 0], ["Mg", "4i", 0.1529, 0, 0.6971], ["Ni", "2d", 0, 0.5, 0.5], ["Ni", "4i", 0.0434, 0, 0.3249], ["Ni", "4i", 0.2223, 0, 0.3884], ["Ni", "4i", 0.3191, 0, 0.035], ["Ni", "4i", 0.3815, 0, 0.8042], ["P", "4i", 0.1993, 0, 0.135], ["P", "4i", 0.3624, 0, 0.5463], ["P", "4i", 0.4593, 0, 0.2164]], "relaxed_in": "r²SCAN", "starting_structure": "a calculated one from the Alexandria database"}, "values": {"filled_shells": {"Ni 3d": {"electrons_per_atom": 8.9, "centre_eV": -2.54, "lower_mark_eV": -4.7, "upper_mark_eV": -1.1}, "P 3p": {"electrons_per_atom": 4.1, "centre_eV": -5.15, "lower_mark_eV": -7.5, "upper_mark_eV": -1.4}}, "states_at_the_fermi_level_per_eV_per_atom": 0.43, "mean_states_per_eV_per_atom_in_ranges_from_the_fermi_level": {"−1.5 to 0 eV": 0.64, "−0.3 to 0 eV": 0.49, "0 to 0.3 eV": 0.35, "0 to 1.5 eV": 0.32}, "shares_at_the_fermi_level_percent": {"Ni 3d": 63, "P 3p": 27, "the rest": 10}, "states_at_the_fermi_level_per_eV_per_atom_of_its_element": {"Ni 3d": 0.54, "P 3p": 0.34}}, "ground_state": {"method": "r²SCAN", "program": "our DFT code", "energy_above_hull_meV_per_atom": 0, "magnetic_order": "none"}, "notes_on_the_results": {"notes": ["Within 1.5 eV of the Fermi level the density of states, per eV and atom and averaged over about 0.1 eV, is highest (1.23) at the lower end of that range. Within 1.5 eV of the Fermi level it is lowest (0.27) at +0.95 eV."]}, "run_times": {"this_property": ["Our DFT code, r²SCAN single point with density of states (18 atoms, 400 k-points, 2,888-point k-mesh for the density of states): 2.1 min on 16 vCPUs (AMD EPYC)."]}}